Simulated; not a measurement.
{"formula": "Tl3Cd2SbO6", "space_group": "C2/m", "property": "spin–orbit splittings at the band edges", "method": {"name": "r²SCAN with spin–orbit coupling", "program": "dft", "known_error": "In our tests on 11 semiconductors with no atom heavier than tellurium, r²SCAN's split-off energies were typically 5% under the measured ones (in Carrier and Wei, arXiv:cond-mat/0403409), while its gaps are usually too narrow, and its spin splittings have had only one test against measurement (Sakano et al., arXiv:1205.3005)."}, "notes": ["The bands, and so the gap, were made self-consistent with spin–orbit coupling, with no atom moved.", "The crystal has an inversion, which with time reversal keeps every level twofold, so no band's spins are split.", "Coordinates of k are in the reciprocal axes of the conventional cell.", "The remaining notes are on the crystal's structure and ground state.", "The gap of an oxide of Zn, Cd, In or tetravalent Sn in r²SCAN is often half the real one.", "With spin–orbit coupling a gap in r²SCAN is usually too narrow, so it needn't be nearer the real one than the gap without."], "values": {"r²SCAN_gap_without_the_coupling_eV": 1.04, "r²SCAN_gap_with_the_coupling_eV": 0.91, "valence_top_at": "near k = (0, 0.38, 0)", "conduction_bottom_at": "zone-boundary point k = (0, 1, 0)", "valence_spin_splitting_meV": 0, "valence_spin_splitting_coefficient_α_eV_Å": 0, "conduction_spin_splitting_meV": 0, "conduction_spin_splitting_coefficient_α_eV_Å": 0}, "structure": {"cell": {"a": 5.819, "b": 10.154, "c": 6.602, "beta": 105.36}, "sites": [["Tl", "2a", 0, 0, 0], ["Tl", "4g", 0, 0.3296, 0], ["Cd", "4h", 0, 0.1666, 0.5], ["Sb", "2d", 0, 0.5, 0.5], ["O", "4i", 0.2771, 0, 0.6925], ["O", "8j", 0.2048, 0.3568, 0.6661]], "relaxed_in": "r²SCAN", "starting_structure": "a calculated one from the Alexandria database"}, "ground_state": {"method": "r²SCAN", "program": "dft", "energy_above_hull_meV_per_atom": 40, "magnetic_order": "none"}, "notes_on_the_results": {"notes": ["Without the coupling, neither edge is a threefold level that lies clear of the other bands, so no split-off energy is given."]}, "run_times": {"this_property": ["r²SCAN+SOC single point with band energies (12 atoms, 48 k-points, with a search for the band edges over many further k-points): 12 s on 16 vCPUs (Intel Xeon)."]}}